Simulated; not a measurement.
{"film": "amorphous Ga₂O₃", "defect": "one H in an oxygen vacancy", "method": "Plane-wave PAW DFT in VASP 6.6.1, with the potentials In_d, Ga_d_GW, Zn, O and H, at 450 eV, in a periodic amorphous cell of about 72 metal atoms, made self-consistent at the one k-point (¼, ¼, ¼). Each run begins with a rough one in PBEsol, which in a charged cell gives a BRMIX warning, as it starts from neutral atoms. Every run is a single point at a structure that r²SCAN relaxed in our DFT code, in a cell that a learned potential had quenched. A defect's structure is a minimum from a search about one site. It needn't be the lowest there, nor its charge the stable one. The cell has one defect for about 100 O, and a uniform background cancels any charge. Its O are matched to the perfect film's by the least movement, which also names any vacant site, and a distance from the defect is from the nearest of that site and its H. r²SCAN and LAK are meta-GGAs, and HSE06 is a screened hybrid. A shift is a core electron's binding energy, as XPS sees it, less its element's mean in the perfect cell. An initial-state shift has no hole, and is that of the depth of r²SCAN's 1s level, for the metals too. A shift with the hole comes from the cost in total energy of taking an electron from one atom's O 1s, In 3d, Ga 2p or Zn 2p shell and out of the cell, while the valence electrons relax, without spin, and the atoms and the other core electrons are held. That cost less the 1s level's depth is set against its mean over eight O, or two atoms of that metal, drawn at random from the perfect cell, and the difference is added to the initial-state shift. A defect's cell is aligned with the perfect one on the levels of the half of the atoms that lie furthest from the defect. The atoms described are any hydroxyl's O, the nearest metal to any H on metal and, where electrons are trapped, the nearby metal or pair of metals whose spheres gain most s electrons in r²SCAN. Beside an H, those must also match the metals that hold the electrons in our DFT code. If that leaves no O or no metal, the most changed one is added, which is that within 4 Å whose 1s level the defect moves most, up or down. In, Ga and Zn count as bonded to O within 2.65, 2.35 and 2.5 Å, and to H within 2.45, 2.2 and 2.25, and H to O within 1.3.", "film's_making": "The film is modelled by 8 cubic, periodic and stoichiometric cells of 180 atoms, with no surface and no hydrogen of their own. A learned potential cooled each from a melt, at 10 K/ps from 1,900 to 700 K, at no pressure. r²SCAN relaxed the cells to zero pressure, though a cube keeps a shear stress of about 1 GPa, and aged them: it put a vacancy (neutral, and +2) or a proton at each O, or a hydride beside each metal atom, relaxed, undid that and relaxed again, and kept any form that was over 0.04 eV lower with no O–O or metal–metal bond. A wider search can still find lower ones. A sputtered or ALD film isn't made so, and its structure may differ.", "known_errors": "An initial-state shift can have the wrong sign beside a defect: in our first 450 or so defects, r²SCAN's hole added 0.4 to 1.0 eV at a hydroxyl, and took 0.3 to 1.0 eV from a metal with trapped electrons, 0.2 ± 0.1 from a hydride's metal and 0.1 ± 0.2 from an O beside a vacancy. Beside a charged defect that was alone, with no free carriers, the shifts would be roughly 0.2 eV higher for each positive charge and lower for each negative one, which can be 100% of them, and that isn't added. The few drawn atoms leave the zero of the shifts with a hole unsure by about 0.04 eV, or 8% of a shift of 0.5 eV. In five defects' cells, a cutoff of 600 eV or four k-points moved r²SCAN's shifts by at most 0.01 eV, or 2% of their mean size. Between gases, such shifts were within about 5% of those of PySCF with all electrons, though each metal had only two or three gases. No larger cell was tried, and no second code has repeated a film.", "lab_check": "Against hydroxyls' measured O 1s shifts in eight crystalline hydroxides and oxyhydroxides, r²SCAN's were 14% (0.16 eV) off on average, mostly too small, which passes our bar of 25%. LAK's and HSE06's were 12% off. In amorphous InGaZnO₄, ZnGa₂O₄ and ZnAl₂O₄, seven separations of O 1s from a metal's line, less the same in that metal's own oxide, were 92% (0.23 eV) off in r²SCAN, which misses that bar, though the sources themselves scatter by 0.1 to 0.3 eV. The shifts of metal–metal bonds in GaSe and InSe had the right sign and were 33% too small, but are too few for a test. No shift at a vacancy or a hydride was checked.", "series": "XPS shifts: single H atoms in oxygen vacancies in amorphous Ga₂O₃", "cell": {"name": "cell 1, site 108", "atoms_with_no_defect": "Ga72 O108", "side_Å": 12.95, "film's_density_g/cm³": 5.26}, "charge": "+1", "hydrogen_is": "H on metal", "metals_about_the_vacant_site_in_the_perfect_film": "Ga3", "atoms_within_4_Å_of_the_defect_or_described_below,_by_their_numbers_in_this_cell,_xyz_in_Å": "the vacant site: 0.13 0.14 -0.14; H 179: 0.00 0.00 0.00; Ga 55: 0.33 -0.68 1.46; Ga 56: -1.38 0.37 -1.17; O 98: -0.20 1.24 -2.30; O 148: 1.98 0.70 1.43; Ga 28: 1.57 1.49 -1.84; O 160: -1.65 -1.20 1.64; O 73: -2.45 1.02 0.24; O 161: -1.66 -1.47 -1.63; O 108: 1.19 2.78 -0.57; O 93: 1.01 -2.53 -1.23; O 89: 1.08 -2.40 1.51; Ga 33: 1.60 2.51 1.19; O 91: 2.19 -0.12 -2.46; O 149: 0.03 0.01 3.16; Ga 1: -2.55 0.37 2.02; Ga 21: -0.77 -3.09 -1.33; Ga 62: 2.06 -3.21 0.12; O 106: -2.72 0.84 -2.57; Ga 34: 1.86 -2.03 -2.88; O 116: -1.54 -3.67 0.31", "atoms": [{"line": "O 1s of atom 98", "is": "the most changed O within 4 Å", "neighbours_(and_how_many_O_each_metal_has)": "Ga at 1.83 Å (4 O), Ga at 1.84 Å (4 O), Ga at 1.86 Å (4 O)", "from_the_defect_Å": 2.45, "in_the_perfect_film": "Ga at 1.79 Å (4 O), Ga at 1.85 Å (4 O), Ga at 1.90 Å (5 O)", "moved_from_there_Å": 0.12, "initial-state_shift_in_r²SCAN_eV": 0.55, "of_which_the_change_from_the_perfect_film_eV": 0.57, "shift_with_the_hole_eV": {"r²SCAN": 0.64, "LAK": 0.64, "HSE06": 0.67}}, {"line": "Ga 2p of atom 55", "is": "the nearest metal to an H on metal", "neighbours": "O at 1.86, 1.88, 2.05 and 2.15 Å; H at 1.64 Å; nearest metal Ga at 3.07 Å", "from_the_defect_Å": 1.64, "in_the_perfect_film": "O at 1.81, 1.86, 1.88, 2.03 and 2.25 Å; nearest metal Ga at 3.07 Å", "moved_from_there_Å": 0.01, "initial-state_shift_in_r²SCAN_eV": 0.84, "of_which_the_change_from_the_perfect_film_eV": 0.42, "shift_with_the_hole_eV": {"r²SCAN": 0.62, "LAK": 0.66, "HSE06": 0.63}}], "other_atoms_within_4_Å": {"columns": "the atom (and its neighbours), its distance from the defect in Å, its initial-state shift in r²SCAN, and the change in that from the perfect film, in eV", "rows": ["Ga 56 (4 O and 1 H, was 5 O) 1.85 0.69 0.72", "O 148 (Ga3) 2.49 0.24 0.37", "Ga 28 (4 O) 2.61 0.67 0.48", "O 160 (Ga3) 2.62 0.07 0.04", "O 73 (Ga3) 2.67 0.53 0.41", "O 161 (Ga3) 2.75 0.45 0.24", "O 108 (Ga3) 2.88 0.42 0.21", "O 93 (Ga3) 2.99 0.29 0.15", "O 89 (Ga3) 3.04 0.80 0.06", "Ga 33 (4 O) 3.09 0.29 0.17", "O 91 (Ga3) 3.11 0.20 0.07", "O 149 (Ga3) 3.16 0.28 0.03", "Ga 1 (4 O) 3.28 0.03 0.13", "Ga 21 (4 O) 3.45 0.40 0.09", "Ga 62 (4 O) 3.81 0.15 0.05", "O 106 (Ga3, was Ga4) 3.82 -0.23 0.20", "Ga 34 (5 O) 3.89 0.04 0.14", "O 116 (Ga3) 3.99 0.27 0.01"]}, "initial-state_shifts_in_r²SCAN_of_the_cell's_107_O": {"mean_change_from_the_perfect_film_of_the_12_within_4_Å_eV": 0.2, "greatest_eV": {"here": 0.93, "at_the_same_sites_in_the_perfect_film": 0.75}, "number_over_+0.8_eV": {"here": 2, "at_the_same_sites_in_the_perfect_film": 0}}, "rough_addition_to_the_shifts_beside_the_defect_if_it_were_alone,_with_no_background_or_free_carriers,_as_a_point_charge_in_the_film's_calculated_static_permittivity_eV": 0.23, "mean_seconds_for_one_hole_on_16_vCPUs,_with_the_last_two_starting_from_r²SCAN's_orbitals": {"the start in PBEsol": 299, "r²SCAN": 409, "LAK": 451, "HSE06": 2669}, "run_times": ["r²SCAN ground state, with core levels and field gradients, in VASP, 2 runs (180 atoms): 492 to 790 s each on 16 vCPUs (AMD EPYC).", "single points with a core hole in r²SCAN, then LAK, then HSE06, in VASP, 2 runs (180 atoms): 3,206 to 4,453 s each on 16 vCPUs (AMD EPYC).", "LAK ground state, with core levels and field gradients, in VASP (180 atoms): 1,031 s on 16 vCPUs (AMD EPYC).", "HSE06 ground state, with core levels and field gradients, in VASP (180 atoms): 2,976 s on 16 vCPUs (Intel Xeon)."]}